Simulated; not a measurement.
{"reaction": "[Fe(H₂O)₆]²⁺ + C₁₀H₁₂N₂O₈⁴⁻ ⇌ [Fe(C₁₀H₁₂N₂O₈)]²⁻ + 6 H₂O", "what": "Binding of C₁₀H₁₂N₂O₈⁴⁻, to give Fe(II) with 1 × ethylenediaminetetraacetate, at a net charge of −2", "ligand": {"name": "ethylenediaminetetraacetate", "as_a_neutral_molecule": "C₁₀H₁₆N₂O₈", "SMILES_without_its_movable_protons,_and_with_its_donors_numbered": "[O-:3]C(=[O:7])C[N:1](CC([O-:4])=[O:8])CC[N:2](CC([O-:5])=[O:9])CC([O-:6])=[O:10]"}, "about": "An equilibrium in water at 25 °C and infinite dilution, of the sort that decides what wet etches, cleans and polishes dissolve and keep in solution. A complex here has one central atom, and is given in its lowest form found, with whatever number of bound waters that has. Ions and ligands are crossed to fill series, so many of these species would really precipitate, polymerise or react further, or form too slowly to be seen, and none of that is considered.", "series": ["Binding of C₁₀H₁₂N₂O₈⁴⁻, to give M(II) with 1 × ethylenediaminetetraacetate, at a net charge of −2", "Binding of L, with a charge of −4, to give Fe(II) with 1 × L, at a net charge of −2", "Binding of C₁₀H₁₂N₂O₈⁴⁻, to give Fe(II) with n × ethylenediaminetetraacetate, at a net charge of +2 − 4n"], "method": {"solvent": "There are two models of the water, both inside a continuum. The fuller one gives each solute 12 explicit outer waters, beyond any that are bound to its centre. The other has no outer waters. The continuum has no hydrogen bonds, and hydrates small or highly charged ions too weakly, so without outer waters a reaction that neutralises charge is often too favourable by many powers of ten.", "structures": "The learned potential OrbMol-v2, with a cheap continuum and corrections from DFT, searched the number of bound waters, the donors, the protons' places, the shape and the conformation. The lowest forms were then relaxed in B3LYP-D4 by PySCF, in C-PCM water with SMD's radii, with def2-SVP on H to F, def2-TZVP on heavier atoms (less the main groups' f functions), and diffuse functions on N, chalcogens and halogens. They were ranked by their free energy in ωB97M-V, the main method, less 8 kJ/mol for each bound water, which is our estimate of its gain from outer waters. The lowest was given outer waters, as were any close second and any likely form with one or two more bound waters, which may last only among outer ones. The lowest of those was then taken, by that method and the potential's vibrations, or by DFT's own where those were in doubt. It's used in every method. The model with no outer waters uses the form from which that cluster was begun, which needn't be its own lowest. Except under its clusters, a species is described below as it is with no outer waters.", "outer_waters": "The learned potential searched about 250 arrangements of the outer waters on that form, and B3LYP-D4 relaxed the whole of the likeliest cluster in which the solute keeps its protons and ligands. Its vibrations are from one-sided differences of DFT's forces, less the potential's estimate of their anharmonic error. A solute X has the chemical potential of X(H₂O)₁₂, less that of (H₂O)₁₂ at a twelfth of the liquid's concentration. One minimum so stands for the liquid's many arrangements. Bound waters may come off as it relaxes, which leaves more than 12 outer ones, and those further ones are subtracted at water's own chemical potential. The solute's conformation isn't searched again among the waters, so it may keep an inner hydrogen bond that they would really open. A free ligand, or an ion with only water's ligands, usually has the mean of two or three independent searches. Any CCSD(T) value with outer waters is ωB97M-V's, plus what CCSD(T) changes in the reaction without them, in which each proton is for this counted as H₃O⁺ less H₂O. There is none if a species has another form among the waters.", "free_energies": "All methods share the terms for nuclear motion: a rigid rotor with B3LYP-D4's unscaled harmonic vibrations, from differences of its forces, with Grimme's free-rotor entropy for modes under about 100 cm⁻¹. Small imaginary wavenumbers, which waters' nearly free turns often give, count as real. The terms include the spin's multiplicity and the symmetry number, which for a complex and its clusters is that of its donors on the nearest ideal polyhedron, halved if it's chiral and its ligand isn't. A linear complex has the whole molecule's, if that is larger. Other forms, conformers and orbital degeneracy aren't counted. Solutes are at 1 mol/L, and water is the pure liquid.", "stand_ins": "So it searched again, with a closed-shell element standing in for the centre, for the forms and outer waters of [Fe(C₁₀H₁₂N₂O₈)]²⁻. DFT relaxed both results with the real element, and the second was taken if it was clearly lower or a new form.", "energies": "Final energies are single points by PySCF, in the def2-TZVPD basis with density fitting, in SMD's continuum of water at 25 °C, with SMD18's radii for Br and I and at least 2 Å for each metal. Elements past Kr have def2's scalar-relativistic core potentials, and there is no other relativity, no spin–orbit coupling and no counterpoise correction. The second continuum is C-PCM, with 1.2 times the van der Waals radii (1.32 Å for H, and at least 2.4 Å for metals) and no surface tensions. The values in a vacuum are on the same structures. There most ions with two or more negative charges don't bind their last electrons, which only the basis holds in. Open shells are unrestricted. Several fillings of the centre's open shell were tried where its levels lie close.", "water": "With outer waters, a water molecule's chemical potential is the step from (H₂O)₁₂ to (H₂O)₁₃, by the means of about 16 searches of each. Without them, it's that of one molecule in the continuum, at 55.34 mol/L.", "properties": "Charges, spins and Wiberg's bond orders are of ωB97M-V's orbitals in SMD, in intrinsic atomic orbitals that are built on the free atoms' Hartree–Fock orbitals. The frontier levels are that calculation's too, where the lowest empty one is often a diffuse state, and the dipole is about the centre of mass.", "tests": "Of 464 species that were searched again with twice the starts, 13 came out over 14 kJ/mol lower with outer waters, which is 2.5 powers of ten in a constant, and 13 as much higher. The largest fall was 25 kJ/mol. Of 925 searches of outer waters on ions that had several, 1 ended over 25 kJ/mol above their middle one, or the lower of two. Such a stray is left out, but wouldn't be noticed in a complex with a ligand, which nearly always has only one. In 189 reactions with no outer waters, ωB97M-V/def2-QZVPPD was 2.9 kJ/mol from the main method on average (4.2% of their free energies' mean size). In 189 reactions with no outer waters, ωB97M-V by Psi4 was 0.9 kJ/mol from the main method on average (1.3% of their free energies' mean size).", "runs": "The runs below include those on rival forms, whose warnings needn't apply to the forms that are used."}, "results": [{"model": "with 12 outer waters", "equation": "[Fe(H₂O)₆]²⁺ + C₁₀H₁₂N₂O₈⁴⁻ ⇌ [Fe(C₁₀H₁₂N₂O₈)]²⁻ + 6 H₂O", "known_error": "Against 553 binding constants that were measured, or follow from measured constants, ωB97M-V's values with 12 outer waters were 2.5 powers of ten off on average (50% of their mean size), with a mean error of +1.8. The other methods' average misses were: PBE0-D3(BJ) 3.3, r²SCAN-D4 2.9, CCSD(T) 2.5 (on 131). Between like-charged cases that differ only in the ion or the ligand, the 2741 changes were off by 67% of their measured mean size, and 92% of the 1754 of a power of ten or more had the right sign. Within one oxidation state, the 2708 changes were off by 67% of their measured mean size, and 92% of the 1736 of a power of ten or more had the right sign. The check of ωB97M-V, whose marks were 2 powers of ten, 50% and 85%, was missed. For the 80 with a ligand that we class, like this one, as binding by three or more donors, the mean error was +6.2, with a standard deviation of 4.0. For the 20 with this case's charges, the mean error was +9.3, with a standard deviation of 4.6. For the 8 with this ion, the mean error was +4.6, with a standard deviation of 3.8. For the 21 with this ligand, the mean error was +11.7, with a standard deviation of 2.4.", "scatter": "Independent searches of one solute's outer waters scatter by about 6 kJ/mol, which here is a standard deviation of about 1.3 in the value.", "log₁₀ K of binding": {"ωB97M-V": 29.5, "PBE0-D3(BJ)": 33.3, "r²SCAN-D4": 33.1}, "agreement": "The 3 methods agree in sign, and span 3.8, or 13% of ωB97M-V's value. They share the structures and the model of the water, whose errors aren't in that spread."}, {"model": "with no outer waters", "equation": "[Fe(H₂O)₆]²⁺ + C₁₀H₁₂N₂O₈⁴⁻ ⇌ [Fe(C₁₀H₁₂N₂O₈)]²⁻ + 6 H₂O", "known_error": "Against 553 binding constants that were measured, or follow from measured constants, ωB97M-V's values with no outer waters were 9.3 powers of ten off on average (185% of their mean size), with a mean error of +9.3. The other methods' average misses were: PBE0-D3(BJ) 10.0, r²SCAN-D4 10.1, LC-ωPBE-D3(BJ) 10.4, CCSD(T) 9.1 (on 188). Between like-charged cases that differ only in the ion or the ligand, the 2741 changes were off by 121% of their measured mean size, and 93% of the 1754 of a power of ten or more had the right sign. Within one oxidation state, the 2708 changes were off by 120% of their measured mean size, and 93% of the 1736 of a power of ten or more had the right sign. The check of ωB97M-V, whose marks were 2 powers of ten, 50% and 85%, was missed. For the 80 with a ligand that we class, like this one, as binding by three or more donors, the mean error was +16.8, with a standard deviation of 9.9. For the 20 with this case's charges, the mean error was +22.1, with a standard deviation of 4.2. For the 8 with this ion, the mean error was +8.9, with a standard deviation of 8.7. For the 21 with this ligand, the mean error was +27.0, with a standard deviation of 9.8.", "log₁₀ K of binding": {"ωB97M-V": 43.8, "PBE0-D3(BJ)": 44.8, "r²SCAN-D4": 44.5, "LC-ωPBE-D3(BJ)": 48.0}, "agreement": "The 4 methods agree in sign, and span 4.2, or 10% of ωB97M-V's value. They share the structures and the model of the water, whose errors aren't in that spread.", "in_another_continuum": {"ωB97M-V in C-PCM": 55.6}}], "free_energy's_parts_kJ_per_mol": {"ωB97M-V energy in a vacuum": -2497.8, "ωB97M-V SMD solvation": 2345.9, "B3LYP-D4 nuclear motion, with spin and symmetry": -98.2, "total with no outer waters": -250.1, "ωB97M-V change to the model with outer waters": 81.9, "total with 12 outer waters": -168.1}, "species": [{"species": "[Fe(H₂O)₆]²⁺", "spin": "quintet", "spins_tried": ["quintet"], "ωB97M-V_⟨S²⟩": 6.005, "coordination_number": 6, "shape": "octahedral", "bonds_to_the_centre": [{"donor": "H₂O", "B3LYP-D4_lengths_Å": [2.141, 2.148, 2.154, 2.154, 2.155, 2.157], "ωB97M-V_bond_orders": [0.17, 0.17, 0.16, 0.16, 0.16, 0.16]}], "ωB97M-V_charges_e": {"Fe": 1.45, "H₂O, on average": 0.09}, "ωB97M-V_spin_on_the_centre": 3.8, "most_positive_proton": {"on": "O", "ωB97M-V_charge_e": 0.437, "B3LYP-D4_bond_length_Å": 0.971}, "ωB97M-V_levels_eV": {"highest filled": -8.986, "lowest empty": 0.289}, "ωB97M-V_dipole_D": 6.34, "ωB97M-V_SMD_solvation_energy_kJ_per_mol": -913.9, "B3LYP-D4_zero_point_energy_kJ_per_mol": 380.4, "symmetry_number": 24, "searched": {"relaxations by the learned potential": 264, "constitutions ranked by DFT": 10, "forms that DFT began to relax": 6}, "other_forms": [{"form": "[Fe(H₂O)₅]²⁺", "spin": "quintet", "shape": "trigonal bipyramidal", "donors": {"H₂O": 5}, "free_energy_above_it_with_no_outer_waters_kJ_per_mol": {"ωB97M-V": 20.1, "PBE0-D3(BJ)": 16.0, "r²SCAN-D4": 21.0, "LC-ωPBE-D3(BJ)": 14.2}}], "its_clusters_with_outer_waters": [{"hydrogen_bonds_given_to_the_outer_waters": 12, "hydrogen_bonds_taken_from_them": 2, "ωB97M-V_charge_on_them_e": 0.67, "B3LYP-D4_bonds_to_the_centre_Å": {"H₂O": [2.131, 2.146, 2.166, 2.175, 2.197, 2.209]}, "ωB97M-V_chemical_potential_less_that_with_no_outer_waters_kJ_per_mol": -25.3}, {"hydrogen_bonds_given_to_the_outer_waters": 11, "hydrogen_bonds_taken_from_them": 3, "ωB97M-V_charge_on_them_e": 0.6, "B3LYP-D4_bonds_to_the_centre_Å": {"H₂O": [2.154, 2.155, 2.157, 2.172, 2.178, 2.193]}, "ωB97M-V_chemical_potential_less_that_with_no_outer_waters_kJ_per_mol": -16.6}, {"hydrogen_bonds_given_to_the_outer_waters": 12, "hydrogen_bonds_taken_from_them": 3, "ωB97M-V_charge_on_them_e": 0.61, "B3LYP-D4_bonds_to_the_centre_Å": {"H₂O": [2.089, 2.152, 2.157, 2.18, 2.237, 2.241]}, "ωB97M-V_chemical_potential_less_that_with_no_outer_waters_kJ_per_mol": -15.1}]}, {"species": "C₁₀H₁₂N₂O₈⁴⁻", "spin": "singlet", "ωB97M-V_most_negative_donor's_charge_e": -0.8, "ωB97M-V_levels_eV": {"highest filled": -7.867, "lowest empty": 1.064}, "ωB97M-V_dipole_D": 9.21, "ωB97M-V_SMD_solvation_energy_kJ_per_mol": -2376.1, "B3LYP-D4_zero_point_energy_kJ_per_mol": 605.6, "symmetry_number": 1, "searched": {"relaxations by the learned potential": 352, "constitutions ranked by DFT": 1, "forms that DFT began to relax": 5}, "its_clusters_with_outer_waters": [{"hydrogen_bonds_given_to_the_outer_waters": 0, "hydrogen_bonds_taken_from_them": 13, "ωB97M-V_charge_on_them_e": -1.1, "ωB97M-V_chemical_potential_less_that_with_no_outer_waters_kJ_per_mol": -44.9}, {"hydrogen_bonds_given_to_the_outer_waters": 0, "hydrogen_bonds_taken_from_them": 13, "ωB97M-V_charge_on_them_e": -1.1, "ωB97M-V_chemical_potential_less_that_with_no_outer_waters_kJ_per_mol": -43.7}, {"hydrogen_bonds_given_to_the_outer_waters": 0, "hydrogen_bonds_taken_from_them": 13, "ωB97M-V_charge_on_them_e": -1.13, "ωB97M-V_chemical_potential_less_that_with_no_outer_waters_kJ_per_mol": -47.0}]}, {"species": "[Fe(C₁₀H₁₂N₂O₈)]²⁻", "spin": "quintet", "spins_tried": ["quintet"], "ωB97M-V_⟨S²⟩": 6.007, "coordination_number": 6, "shape": "distorted octahedral", "opposite_each_other": ["amine N of C₁₀H₁₂N₂O₈ and carboxyl O of C₁₀H₁₂N₂O₈", "amine N of C₁₀H₁₂N₂O₈ and carboxyl O of C₁₀H₁₂N₂O₈", "carboxyl O of C₁₀H₁₂N₂O₈ and carboxyl O of C₁₀H₁₂N₂O₈"], "bonds_to_the_centre": [{"donor": "carboxyl O of C₁₀H₁₂N₂O₈", "B3LYP-D4_lengths_Å": [2.099, 2.102, 2.146, 2.148], "ωB97M-V_bond_orders": [0.2, 0.2, 0.17, 0.16]}, {"donor": "amine N of C₁₀H₁₂N₂O₈", "B3LYP-D4_lengths_Å": [2.264, 2.265], "ωB97M-V_bond_orders": [0.14, 0.14]}], "ωB97M-V_charges_e": {"Fe": 1.37, "C₁₀H₁₂N₂O₈": -3.37}, "ωB97M-V_spin_on_the_centre": 3.75, "ωB97M-V_levels_eV": {"highest filled": -7.646, "lowest empty": 0.936}, "ωB97M-V_dipole_D": 17.73, "ωB97M-V_SMD_solvation_energy_kJ_per_mol": -759.3, "B3LYP-D4_zero_point_energy_kJ_per_mol": 621.7, "symmetry_number": 1.0, "searched": {"relaxations by the learned potential": 288, "constitutions ranked by DFT": 32, "forms that DFT began to relax": 17}, "other_forms": [{"form": "[Fe(C₁₀H₁₂N₂O₈)(H₂O)]²⁻", "spin": "quintet", "shape": "octahedral", "donors": {"amine N of C₁₀H₁₂N₂O₈": 2, "carboxyl O of C₁₀H₁₂N₂O₈": 3, "H₂O": 1}, "free_energy_above_it_with_no_outer_waters_kJ_per_mol": {"ωB97M-V": 19.5, "PBE0-D3(BJ)": 18.3, "r²SCAN-D4": 18.4, "LC-ωPBE-D3(BJ)": 23.5}}], "B3LYP-D4_harmonic_wavenumbers_cm⁻¹": "35 39 43 70 89 101 120 128 154 158 186 191 203 210 240 254 269 281 292 353 364 376 387 420 458 458 493 506 546 556 584 595 623 663 718 721 730 732 855 882 925 929 932 933 975 983 984 987 1013 1026 1080 1134 1140 1140 1198 1232 1265 1288 1289 1307 1324 1331 1338 1346 1350 1380 1396 1399 1407 1408 1412 1435 1438 1449 1450 1468 1476 1594 1596 1608 1620 3019 3028 3039 3040 3048 3049 3103 3103 3105 3107 3109 3120", "B3LYP-D4_atoms_Å": "Fe 0.000 0.000 0.000; O 1.937 0.798 0.170; C 2.035 2.052 0.401; O 3.102 2.696 0.369; C 0.729 2.808 0.685; N -0.322 1.909 1.175; C -0.150 1.578 2.602; C -0.185 0.083 2.949; O -0.005 -0.755 2.010; O -0.340 -0.220 4.153; C -1.694 2.349 0.855; C -2.657 1.168 0.824; N -2.249 0.176 -0.190; C -2.539 0.619 -1.567; C -1.344 1.170 -2.357; O -0.173 0.900 -1.940; O -1.596 1.814 -3.399; C -2.736 -1.183 0.069; C -1.791 -2.246 -0.510; O -0.574 -1.898 -0.691; O -2.240 -3.388 -0.731; H 0.410 3.241 -0.275; H 0.928 3.645 1.376; H -0.897 2.102 3.220; H 0.836 1.930 2.942; H -2.054 3.092 1.589; H -1.675 2.846 -0.125; H -2.675 0.671 1.803; H -3.679 1.539 0.628; H -2.905 -0.236 -2.156; H -3.344 1.371 -1.576; H -2.758 -1.354 1.156; H -3.758 -1.348 -0.313", "forms_compared_with_outer_waters": {"about": "Each is from its own search, and as DFT left it. Their free energies are by ωB97M-V and the learned potential's vibrations, and are unsure by about 10 kJ/mol. ", "forms": [{"form": "[Fe(C₁₀H₁₂N₂O₈)]²⁻", "spin": "quintet", "shape": "octahedral", "donors": {"carboxyl O of C₁₀H₁₂N₂O₈": 4, "amine N of C₁₀H₁₂N₂O₈": 2}, "free_energy_kJ_per_mol": 0}, {"form": "[Fe(C₁₀H₁₂N₂O₈)(H₂O)]²⁻", "spin": "quintet", "shape": "pentagonal bipyramidal", "donors": {"carboxyl O of C₁₀H₁₂N₂O₈": 4, "amine N of C₁₀H₁₂N₂O₈": 2, "H₂O": 1}, "free_energy_kJ_per_mol": 5}, {"form": "[Fe(C₁₀H₁₂N₂O₈)(H₂O)]²⁻", "spin": "quintet", "shape": "octahedral", "donors": {"amine N of C₁₀H₁₂N₂O₈": 2, "carboxyl O of C₁₀H₁₂N₂O₈": 3, "H₂O": 1}, "free_energy_kJ_per_mol": 14}]}, "its_clusters_with_outer_waters": [{"hydrogen_bonds_given_to_the_outer_waters": 0, "hydrogen_bonds_taken_from_them": 11, "ωB97M-V_charge_on_them_e": -0.66, "B3LYP-D4_bonds_to_the_centre_Å": {"carboxyl O of C₁₀H₁₂N₂O₈": [2.11, 2.11, 2.118, 2.119], "amine N of C₁₀H₁₂N₂O₈": [2.265, 2.269]}, "ωB97M-V_chemical_potential_less_that_with_no_outer_waters_kJ_per_mol": -36.5}], "the_first_cluster's_B3LYP-D4_atoms_Å": "Fe 0.000 0.000 0.000; O 2.035 0.539 0.147; C 2.305 1.785 0.300; O 3.450 2.261 0.202; C 1.123 2.715 0.571; N -0.036 1.983 1.094; C 0.095 1.689 2.534; C -0.088 0.225 2.930; O -0.096 -0.654 2.013; O -0.181 -0.043 4.152; C -1.332 2.603 0.748; C -2.460 1.582 0.786; N -2.213 0.476 -0.164; C -2.477 0.852 -1.565; C -1.245 1.012 -2.456; O -0.103 0.710 -1.993; O -1.433 1.410 -3.633; C -2.868 -0.782 0.215; C -2.080 -2.015 -0.228; O -0.864 -1.835 -0.585; O -2.638 -3.129 -0.167; H 0.860 3.161 -0.399; H 1.442 3.535 1.235; H -0.607 2.297 3.127; H 1.105 1.961 2.878; H -1.569 3.434 1.436; H -1.246 3.030 -0.261; H -2.547 1.154 1.794; H -3.416 2.088 0.565; H -3.099 0.083 -2.049; H -3.054 1.789 -1.618; H -2.923 -0.842 1.312; H -3.900 -0.855 -0.167; O 0.177 -3.256 2.660; H 0.034 -2.304 2.414; H 0.832 -3.184 3.382; O 3.286 -1.269 2.016; H 3.373 -2.007 1.365; H 2.832 -0.576 1.497; O -2.721 -1.430 4.293; H -2.686 -2.209 3.696; H -1.821 -1.049 4.266; O 3.932 4.956 0.431; H 3.719 3.994 0.359; H 3.072 5.384 0.554; O -2.534 -3.746 2.672; H -1.552 -3.709 2.737; H -2.708 -3.583 1.723; O 0.796 -3.960 0.062; H 0.655 -3.851 1.031; H 0.221 -3.253 -0.311; O 3.421 -3.123 -0.047; H 3.456 -2.410 -0.728; H 2.484 -3.440 -0.063; O 0.584 1.011 -5.475; H -0.114 1.216 -4.804; H 1.154 1.795 -5.489; O 3.483 -0.920 -1.735; H 3.038 -0.351 -1.068; H 2.840 -0.954 -2.481; O 2.032 -1.930 4.414; H 2.479 -1.683 3.569; H 1.274 -1.314 4.468; O 1.410 -0.950 -3.595; H 0.853 -0.442 -2.963; H 1.350 -0.387 -4.396; O -3.929 2.092 -4.539; H -3.810 2.260 -5.485; H -3.030 1.840 -4.213"}], "run_times": ["a search by a learned potential (OrbMol-v2, with a cheap continuum), with single points by B3LYP-D4 in C-PCM water in PySCF, 2 runs (3 to 22 atoms): 18 to 228 s each on 8 vCPUs (AMD EPYC).", "relaxation of the likeliest forms by B3LYP-D4 in C-PCM water, in PySCF, 2 runs (19 to 22 atoms): 346 to 1,075 s each on 8 vCPUs (AMD EPYC).", "a search by a learned potential (OrbMol-v2, with a cheap continuum), with single points and forces by B3LYP-D4 in C-PCM water in PySCF (22 atoms): 222 s on 8 vCPUs (AMD EPYC).", "relaxation of the likeliest forms by B3LYP-D4 in C-PCM water, in PySCF (3 atoms): 17 s on 4 vCPUs (AMD EPYC).", "vibrations by B3LYP-D4 in C-PCM water, in PySCF (3 atoms): 5 s on 4 vCPUs (AMD EPYC).", "def2-TZVPD single points in PySCF, in four functionals in SMD water, and in ωB97M-V also in C-PCM and a vacuum, 6 runs (3 to 19 atoms): 11 to 610 s each on 4 vCPUs (AMD EPYC).", "vibrations by B3LYP-D4 in C-PCM water, in PySCF, 3 runs (16 to 19 atoms): 232 to 326 s each on 16 vCPUs (AMD EPYC).", "a search of outer waters by a learned potential (OrbMol-v2, with a cheap continuum), 9 runs (55 to 72 atoms): 600 to 2,476 s each on 32 vCPUs (AMD EPYC, Intel Xeon).", "relaxation with outer waters by B3LYP-D4 in C-PCM water, in PySCF, 3 runs (55 atoms): 1,445 to 2,263 s each on 16 vCPUs (AMD EPYC, Intel Xeon).", "def2-TZVPD single points in PySCF, in three functionals in SMD water, 3 runs (55 atoms): 1,197 to 1,349 s each on 16 vCPUs (AMD EPYC, Intel Xeon).", "vibrations with outer waters by B3LYP-D4 in C-PCM water, in PySCF, 32 runs (55 to 69 atoms): 1,563 to 3,926 s each on 32 vCPUs (AMD EPYC, Intel Xeon).", "a search by a learned potential (OrbMol-v2, with a cheap continuum), with single points by B3LYP-D4 in C-PCM water in PySCF (32 atoms): 749 s on 16 vCPUs (AMD EPYC).", "relaxation of the likeliest forms by B3LYP-D4 in C-PCM water, in PySCF, 2 runs (32 to 36 atoms): 1,535 to 4,470 s each on 16 vCPUs (AMD EPYC).", "def2-TZVPD single points in PySCF, in four functionals in SMD water, and in ωB97M-V also in C-PCM and a vacuum, 4 runs (32 atoms): 1,135 to 1,642 s each on 8 vCPUs (AMD EPYC).", "vibrations by B3LYP-D4 in C-PCM water, in PySCF, 5 runs (32 to 36 atoms): 958 to 1,880 s each on 32 vCPUs (AMD EPYC).", "relaxation with outer waters by B3LYP-D4 in C-PCM water, in PySCF, 9 runs (68 to 72 atoms): 1,056 to 6,206 s each on 32 vCPUs (AMD EPYC, Intel Xeon).", "def2-TZVPD single points in PySCF, in three functionals in SMD water, 6 runs (68 to 72 atoms): 1,332 to 2,145 s each on 60 vCPUs (AMD EPYC, Intel Xeon).", "a search by a learned potential (OrbMol-v2, with a cheap continuum), with single points and forces by B3LYP-D4 in C-PCM water in PySCF (45 atoms): 4,007 s on 16 vCPUs (Intel Xeon).", "relaxation of the likeliest forms by B3LYP-D4 in C-PCM water, in PySCF (39 atoms): 4,575 s on 32 vCPUs (Intel Xeon).", "a search by a learned potential (OrbMol-v2, with a cheap continuum and a closed-shell stand-in for the centre), with single points and forces by B3LYP-D4 in C-PCM water in PySCF (45 atoms): 5,150 s on 16 vCPUs (Intel Xeon).", "def2-TZVPD single points in PySCF, in four functionals in SMD water, and in ωB97M-V also in C-PCM and a vacuum, 5 runs (33 to 36 atoms): 1,229 to 1,383 s each on 16 vCPUs (AMD EPYC).", "a search for forms with more bound waters by a learned potential (OrbMol-v2, with a cheap continuum), with single points by B3LYP-D4 in C-PCM water in PySCF (36 atoms): 197 s on 16 vCPUs (AMD EPYC).", "a search of outer waters by a learned potential (OrbMol-v2, with a cheap continuum), with a closed-shell stand-in for the centre, 3 runs (69 to 72 atoms): 1,486 to 1,766 s each on 32 vCPUs (Intel Xeon)."]}